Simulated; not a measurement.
{"material": "amorphous Nb₀.₉B₀.₁O₂.₄ on SiGe", "family": "amorphous insulators on silicon, germanium and other cubic channels", "design": {"channel": "SiGe", "host": "Nb", "guest": "B", "share": 0.1, "nitrogen": 0}, "what": "one cell of amorphous Nb₀.₉B₀.₁O₂.₄", "formula": "Nb27B3O72", "method": "Quenched from the melt with the learned potential PET-MAD, which also gave the vibrations, and relaxed with its cell in r²SCAN (our DFT code). The gap with vibrations is from one snapshot, so its difference from the gap at rest is noisy. A gap is at Γ. It passes over one filled level for every 20 anions, and up to as many empty ones that are spread over fewer than ten atoms. The number of empty levels that are passed over is 0 in r²SCAN, 0 in HSE06, and in dielectric-dependent PBE0 0 at rest and 1 in the snapshot. So those four gaps may not all end on the same level. With no empty level passed over in each, and the same filled ones, the gaps would be 3.51, 4.54, 5.36 and 4.87 eV. Our DFT code is version 0.2.0, and VASP is version 6.6.1, in our patched build r10. PET-MAD gives forces in two ways, as the gradient of its energy and by a quicker direct prediction, which needn't agree with it. This cell was quenched with the gradient, and the glasses in the method's own check against measurements with the direct forces. The optical permittivity is from r²SCAN in VASP.", "check_against_measurements": {"summary": "This method failed its check, against internal photoemission from one group on 12 channels and photoemission from seven groups on silicon. Between channels, a change in the insulator's conduction edge over the channel's valence edge was 0.68 eV off (root mean square), where 0.5 was allowed and predicting no change gives 0.70. A change of insulator was 0.69 eV off for electrons, against 0.64, and 0.87 for holes, against 0.92. Without silica, both were about twice as far off as predicting no change. Against internal photoemission, the conduction edges of insulators other than silica lay 0.5 eV too low on silicon, on average, and 0.5 eV too high on germanium. Barriers for holes were 0.7 eV too high on average, and Al₂O₃'s and HfO₂'s on silicon 0.9 to 2.3 eV too high. Nine of the alloy channels weren't compared, SiGe among them. The channel's gap, which the barrier for electrons subtracts, is unchecked, as are the density, the permittivity and the bonds.", "properties": {}}, "caveats": ["By our own rule, a cell is partly crystallised if its cations' strongest Bragg peak is over half a perfect crystal's. Glassy ones have 0.15 to 0.4 of it, and some lie between.", "The hybrid's gaps of these glasses can miss those of real films by about 2 eV either way. Silica's is 9.9 eV against a measured 8.9 (Afanas'ev and Stesmans, 2000)."], "quench_ps": 13.8, "partly_crystallised": false, "density_g_cm3": 3.725, "optical_permittivity_zz": 3.899, "gap_ev": {"r2scan": 3.512, "hse06": 4.536, "dielectric_dependent_pbe0": 5.357, "dielectric_dependent_pbe0_with_vibrations": 5.054}, "cations": {"B": {"anions_around": 3.0, "median_bond_angstrom": 1.362}, "Nb": {"anions_around": 5.222, "median_bond_angstrom": 1.932}}, "largest_force_left_ev_angstrom": 0.055, "structure_from_learned_potential": {"lattice_angstrom": [[11.894, 0.0, 0.0], [0.0, 11.894, 0.0], [0.0, 0.0, 11.894]], "sites_fractional": [["B", 0.019, 0.4517, 0.8141], ["O", 0.2124, 0.6375, 0.1598], ["Nb", 0.592, 0.7709, 0.831], ["O", 0.7404, 0.7682, 0.5707], ["Nb", 0.2494, 0.4793, 0.1302], ["O", 0.8227, 0.5086, 0.2177], ["O", 0.5478, 0.9456, 0.2676], ["Nb", 0.393, 0.9101, 0.6574], ["O", 0.6549, 0.599, 0.1519], ["O", 0.5873, 0.1353, 0.8754], ["O", 0.8359, 0.6384, 0.0722], ["Nb", 0.5322, 0.5944, 0.4289], ["O", 0.5249, 0.1693, 0.2999], ["O", 0.9566, 0.0664, 0.3532], ["O", 0.4179, 0.2851, 0.9397], ["Nb", 0.7736, 0.1479, 0.83], ["Nb", 0.5388, 0.608, 0.0382], ["Nb", 0.9846, 0.0852, 0.9598], ["B", 0.3796, 0.3962, 0.3334], ["Nb", 0.5763, 0.3102, 0.9465], ["O", 0.4977, 0.0376, 0.0647], ["O", 0.1003, 0.8033, 0.7416], ["O", 0.2395, 0.3595, 0.5849], ["O", 0.2203, 0.8874, 0.0505], ["O", 0.4392, 0.036, 0.7367], ["O", 0.7996, 0.4935, 0.6003], ["O", 0.5125, 0.538, 0.5752], ["O", 0.926, 0.3921, 0.427], ["O", 0.0483, 0.4931, 0.5746], ["Nb", 0.1767, 0.1984, 0.6297], ["O", 0.2957, 0.3936, 0.2544], ["O", 0.4748, 0.7851, 0.7007], ["Nb", 0.9219, 0.3708, 0.5835], ["Nb", 0.0949, 0.8926, 0.6193], ["O", 0.6743, 0.5862, 0.4052], ["O", 0.4868, 0.6247, 0.876], ["O", 0.8092, 0.0527, 0.9446], ["Nb", 0.2553, 0.2401, 0.9281], ["Nb", 0.4362, 0.8935, 0.3533], ["O", 0.7058, 0.8603, 0.7682], ["Nb", 0.8801, 0.1364, 0.2531], ["O", 0.2098, 0.6178, 0.5387], ["O", 0.3237, 0.8316, 0.2578], ["Nb", 0.7732, 0.9146, 0.6246], ["O", 0.0717, 0.8053, 0.4874], ["O", 0.9305, 0.1711, 0.8256], ["O", 0.5918, 0.4567, 0.9968], ["O", 0.4484, 0.4867, 0.3401], ["O", 0.8019, 0.2634, 0.5981], ["Nb", 0.0551, 0.6429, 0.494], ["O", 0.2248, 0.3793, 0.0108], ["O", 0.6414, 0.6341, 0.7301], ["O", 0.9487, 0.3965, 0.7455], ["O", 0.3012, 0.1491, 0.5464], ["O", 0.3872, 0.3065, 0.404], ["Nb", 0.7924, 0.6359, 0.6526], ["O", 0.3177, 0.0937, 0.9377], ["O", 0.9366, 0.6742, 0.5973], ["O", 0.1186, 0.0532, 0.6536], ["Nb", 0.181, 0.8326, 0.8974], ["Nb", 0.4223, 0.1559, 0.4361], ["O", 0.2207, 0.2484, 0.7762], ["O", 0.56, 0.1738, 0.5243], ["O", 0.0827, 0.458, 0.1872], ["O", 0.035, 0.7333, 0.949], ["O", 0.7323, 0.9942, 0.4932], ["O", 0.8499, 0.6527, 0.805], ["O", 0.3942, 0.5234, 0.0855], ["Nb", 0.9243, 0.6338, 0.9411], ["O", 0.3407, 0.5326, 0.7235], ["Nb", 0.7154, 0.1537, 0.5168], ["B", 0.7682, 0.5829, 0.1491], ["O", 0.1125, 0.1848, 0.9747], ["Nb", 0.4994, 0.5338, 0.7374], ["O", 0.4831, 0.7452, 0.4057], ["Nb", 0.4666, 0.0405, 0.9041], ["O", 0.3559, 0.0424, 0.3526], ["O", 0.0415, 0.2567, 0.5772], ["O", 0.9545, 0.0875, 0.1142], ["Nb", 0.207, 0.494, 0.6447], ["O", 0.5081, 0.8879, 0.8996], ["O", 0.9268, 0.2913, 0.2324], ["Nb", 0.2958, 0.7629, 0.112], ["O", 0.7362, 0.0735, 0.6891], ["O", 0.01, 0.5875, 0.3595], ["O", 0.2526, 0.8862, 0.585], ["O", 0.9242, 0.9225, 0.634], ["O", 0.7391, 0.0654, 0.1964], ["O", 0.7628, 0.1933, 0.3788], ["O", 0.5404, 0.3983, 0.7843], ["Nb", 0.9553, 0.4421, 0.2738], ["O", 0.7258, 0.2911, 0.8776], ["O", 0.451, 0.7344, 0.091], ["Nb", 0.589, 0.1002, 0.1783], ["O", 0.9824, 0.489, 0.9199], ["O", 0.1254, 0.4817, 0.7839], ["O", 0.2608, 0.7103, 0.9497], ["O", 0.288, 0.8942, 0.807], ["O", 0.6486, 0.7141, 0.9644], ["O", 0.605, 0.2356, 0.085], ["O", 0.4599, 0.9498, 0.514], ["O", 0.0542, 0.9592, 0.9147]]}, "structure_after_r2scan": {"lattice_angstrom": [[11.819, -0.008, 0.18], [-0.008, 11.901, 0.133], [0.18, 0.133, 11.708]], "sites_fractional": [["B", 0.0149, 0.4489, 0.8213], ["O", 0.2096, 0.6351, 0.1651], ["Nb", 0.5881, 0.7792, 0.833], ["O", 0.7412, 0.7652, 0.562], ["Nb", 0.2451, 0.4741, 0.1392], ["O", 0.8125, 0.4947, 0.2199], ["O", 0.5428, 0.9449, 0.2599], ["Nb", 0.3917, 0.9216, 0.6586], ["O", 0.6448, 0.5894, 0.1561], ["O", 0.6047, 0.1432, 0.8592], ["O", 0.8291, 0.6355, 0.0795], ["Nb", 0.5316, 0.6058, 0.4262], ["O", 0.5375, 0.1664, 0.3037], ["O", 0.9657, 0.0575, 0.3604], ["O", 0.4324, 0.248, 0.9278], ["Nb", 0.7838, 0.1584, 0.8173], ["Nb", 0.5321, 0.6063, 0.0403], ["Nb", 0.9803, 0.0814, 0.9588], ["B", 0.3814, 0.4012, 0.3437], ["Nb", 0.587, 0.3092, 0.9388], ["O", 0.51, 0.0435, 0.0584], ["O", 0.1016, 0.7978, 0.7336], ["O", 0.2359, 0.3569, 0.5819], ["O", 0.2066, 0.8841, 0.0498], ["O", 0.4342, 0.0496, 0.7366], ["O", 0.7954, 0.4947, 0.6023], ["O", 0.5171, 0.549, 0.5757], ["O", 0.9196, 0.3901, 0.4317], ["O", 0.045, 0.4914, 0.5774], ["Nb", 0.1723, 0.1956, 0.6331], ["O", 0.2873, 0.405, 0.275], ["O", 0.4781, 0.7983, 0.6949], ["Nb", 0.9174, 0.3705, 0.5923], ["Nb", 0.1002, 0.8883, 0.6084], ["O", 0.674, 0.6043, 0.3949], ["O", 0.4802, 0.6303, 0.8764], ["O", 0.8096, 0.0632, 0.9413], ["Nb", 0.2547, 0.2285, 0.9342], ["Nb", 0.4274, 0.901, 0.3517], ["O", 0.7126, 0.8548, 0.7641], ["Nb", 0.8885, 0.1312, 0.2626], ["O", 0.2113, 0.611, 0.5302], ["O", 0.3161, 0.8366, 0.2573], ["Nb", 0.7762, 0.9095, 0.6141], ["O", 0.0819, 0.8002, 0.4758], ["O", 0.9424, 0.1731, 0.818], ["O", 0.583, 0.4557, 0.992], ["O", 0.4496, 0.4924, 0.3459], ["O", 0.7955, 0.2623, 0.6226], ["Nb", 0.056, 0.6399, 0.4873], ["O", 0.2441, 0.3623, 0.0252], ["O", 0.6393, 0.6387, 0.7317], ["O", 0.9414, 0.3978, 0.7542], ["O", 0.2982, 0.1489, 0.5464], ["O", 0.3966, 0.3048, 0.4045], ["Nb", 0.7896, 0.6362, 0.6536], ["O", 0.3108, 0.0814, 0.9489], ["O", 0.9375, 0.6736, 0.5928], ["O", 0.1167, 0.0484, 0.6483], ["Nb", 0.1757, 0.8306, 0.8949], ["Nb", 0.426, 0.1511, 0.4391], ["O", 0.2234, 0.238, 0.7779], ["O", 0.5616, 0.1808, 0.5317], ["O", 0.078, 0.4571, 0.1792], ["O", 0.0322, 0.7315, 0.9488], ["O", 0.7223, 0.9956, 0.4909], ["O", 0.8499, 0.6505, 0.8066], ["O", 0.391, 0.5233, 0.0924], ["Nb", 0.9195, 0.6328, 0.9449], ["O", 0.3382, 0.5274, 0.7229], ["Nb", 0.715, 0.1543, 0.5277], ["B", 0.759, 0.5741, 0.1543], ["O", 0.1078, 0.1853, 0.9753], ["Nb", 0.4967, 0.5372, 0.739], ["O", 0.4754, 0.756, 0.4127], ["Nb", 0.4702, 0.0618, 0.9027], ["O", 0.3537, 0.0521, 0.3436], ["O", 0.0357, 0.2572, 0.5837], ["O", 0.9568, 0.0802, 0.1171], ["Nb", 0.2052, 0.4902, 0.6429], ["O", 0.511, 0.9033, 0.8924], ["O", 0.9382, 0.2852, 0.2379], ["Nb", 0.288, 0.7641, 0.1156], ["O", 0.7489, 0.0666, 0.6857], ["O", 0.0075, 0.5813, 0.3546], ["O", 0.2606, 0.8884, 0.5721], ["O", 0.9288, 0.9169, 0.6151], ["O", 0.7465, 0.0634, 0.206], ["O", 0.7757, 0.1954, 0.3899], ["O", 0.5416, 0.4003, 0.7815], ["Nb", 0.9499, 0.4381, 0.2753], ["O", 0.7384, 0.3019, 0.8727], ["O", 0.4447, 0.7344, 0.0907], ["Nb", 0.5991, 0.0999, 0.1782], ["O", 0.9781, 0.4881, 0.9281], ["O", 0.1239, 0.471, 0.7881], ["O", 0.2607, 0.7127, 0.9476], ["O", 0.2825, 0.8974, 0.7971], ["O", 0.6437, 0.716, 0.9661], ["O", 0.6168, 0.2359, 0.0806], ["O", 0.4605, 0.9745, 0.5075], ["O", 0.049, 0.957, 0.9083]]}, "run_times": ["r²SCAN and HSE06 on the channel's crystal in our DFT code (8 atoms): 40 s on 16 vCPUs (AMD EPYC).", "melt and quench of the insulator on the channel with PET-MAD, 10 runs (220 atoms): 597 to 1,780 s each on 16 vCPUs (AMD EPYC, Intel Xeon).", "r²SCAN relaxation of the stack in our DFT code, 10 runs (220 atoms): 299 to 1,077 s each on 16 vCPUs (AMD EPYC, Intel Xeon).", "melt, quench and vibrations of the glass with PET-MAD, on its energy's gradient, 6 runs (102 atoms): 3,008 to 3,719 s each on 4 vCPUs (AMD EPYC).", "r²SCAN relaxation of the glass in our DFT code, 6 runs (102 atoms): 247 to 1,362 s each on 16 vCPUs (AMD EPYC, Intel Xeon).", "levels of the glass in our DFT code, once with HSE06 and twice with dielectric-dependent PBE0, 6 runs (102 atoms): 253 to 508 s each on 16 vCPUs (AMD EPYC)."]}